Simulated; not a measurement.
{"formula": "Ba2Cr3As2O2", "space_group": "I4/mmm", "property": "vacancy", "of": {"defect": "As vacancy", "charge": 0}, "method": {"name": "r²SCAN supercell, relaxed in a fixed cell", "program": "dft", "known_error": "In 25 pure metals the vacancy's energy was 0.3 eV from the measured one on average and up to 1.1 eV off; no alloy or metallic compound was checked, and of magnetic compounds only two oxides, whose O vacancies were 0.3 and 0.9 eV too high."}, "notes": ["It is in an antiferromagnetic supercell of 90 atoms that repeats every 9.1 Å.", "In the compound the chemical potential of As is at most its element's, and wherever it is lower, the vacancy costs less by as much.", "The remaining notes are on the crystal's structure and ground state.", "r²SCAN can give a metal moments that are too large, or that the real one lacks, and can choose the wrong order.", "r²SCAN's large moments on Cr made several metals' volumes over 5% too large in our tests.", "r²SCAN puts the magnetic metals Cr, Fe and Co too low in energy beside many of their compounds, so this crystal's energy above the hull may be too high."], "values": {"formation_energy_with_its_atom_put_in_its_element_eV": 2.94, "the_same_with_no_atom_moved_eV": 3.02, "element_as": "black As (space group Cmce, not its usual form)", "change_of_net_moment_muB": 0.0}, "structure": {"cell": {"a": 4.089, "c": 20.642}, "sites": [["Ba", "4e", 0, 0, 0.4109], ["Cr", "2a", 0, 0, 0], ["Cr", "4d", 0, 0.5, 0.25], ["As", "4e", 0, 0, 0.1768], ["O", "4c", 0, 0.5, 0]], "relaxed_in": "r²SCAN", "starting_structure": "a calculated one from the Open Quantum Materials Database"}, "ground_state": {"method": "r²SCAN", "program": "dft", "energy_above_hull_meV_per_atom": 17, "magnetic_order": "antiferromagnetic"}, "notes_on_the_results": {"notes": ["Relaxing moves the nearest atoms: 4 Cr by between 0.06 Å inwards and 0.04 Å outwards.", "A learned potential (PET-OMat) gave DFT its first guess. It also pushed the atoms around this vacancy to look for other minima, and the lowest that it reached in that way led DFT to the same energy as another starting structure."]}, "run_times": {"this_property": ["The learned potential PET-OMat, relaxations of a supercell with a vacancy (89 atoms, 1 defect position): 43 s on 16 vCPUs (AMD EPYC).", "r²SCAN relaxation in a fixed cell, 3 runs (12 k-points, spin-polarised): from 5.3 min (89 atoms, 5 steps) to 11 min (89 atoms, 6 steps) on 16 vCPUs (Intel Xeon), summing to 23 min.", "r²SCAN single point, 2 runs (spin-polarised): 52 s (18 atoms, 500 k-points) and 92 s (89 atoms, 12 k-points) on 16 vCPUs (AMD EPYC).", "r²SCAN single point (18 atoms, 60 k-points, spin-polarised): 50 s on 4 vCPUs (Intel Xeon).", "r²SCAN single point (89 atoms, 100 k-points, spin-polarised): 25 min on 32 vCPUs (Intel Xeon).", "Together these used 21 vCPU-hours.", "Its runs, timed or not, include those on the perfect crystal, but not any shared ones behind its element's energy."]}}